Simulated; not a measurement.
{"formula": "C30H30HgN4", "space_group": "P-1", "property": "spin–orbit splittings at the band edges", "method": {"name": "r²SCAN with spin–orbit coupling", "program": "dft", "known_error": "In our tests on 11 semiconductors with no atom heavier than tellurium, r²SCAN's split-off energies were typically 5% under the measured ones (in Carrier and Wei, arXiv:cond-mat/0403409), while its gaps are usually too narrow, and its spin splittings have had only one test against measurement (Sakano et al., arXiv:1205.3005)."}, "notes": ["The bands, and so the gap, were made self-consistent with spin–orbit coupling, with no atom moved.", "The crystal has an inversion, which with time reversal keeps every level twofold, so no band's spins are split.", "Coordinates of k are in the reciprocal axes of the conventional cell."], "caution": "The crystal's structure or ground state is in some doubt; see the notes after the results.", "values": {"r²SCAN_gap_without_the_coupling_eV": 1.78, "r²SCAN_gap_with_the_coupling_eV": 1.77, "valence_top_at": "near k = (0.08, 0.25, −0.25)", "conduction_bottom_at": "zone-boundary point k = (0.5, 0, 0.5)", "valence_spin_splitting_meV": 0, "valence_spin_splitting_coefficient_α_eV_Å": 0, "conduction_spin_splitting_meV": 0, "conduction_spin_splitting_coefficient_α_eV_Å": 0}, "structure": {"cell": {"a": 6.17, "b": 9.065, "c": 10.615, "alpha": 86.69, "beta": 88.48, "gamma": 86.86}, "sites": [["N", "2i", 0.0207, 0.7312, 0.5632], ["N", "2i", 0.1742, 0.7096, 0.066], ["H", "2i", 0.051, 0.1453, 0.6025], ["H", "2i", 0.1455, 0.326, 0.5975], ["H", "2i", 0.1833, 0.4251, 0.9078], ["H", "2i", 0.1552, 0.0933, 0.2819], ["H", "2i", 0.2222, 0.8987, 0.5043], ["H", "2i", 0.2816, 0.1875, 0.5075], ["H", "2i", 0.279, 0.6165, 0.7472], ["H", "2i", 0.2705, 0.8242, 0.6583], ["H", "2i", 0.2641, 0.1725, 0.7932], ["H", "2i", 0.2773, 0.2859, 0.1263], ["H", "2i", 0.3607, 0.7227, 0.5268], ["H", "2i", 0.3392, 0.4227, 0.4253], ["H", "2i", 0.3849, 0.861, 0.3192], ["H", "2i", 0.4332, 0.6082, 0.2599], ["H", "2i", 0.4892, 0.6284, 0.0325], ["Hg", "1a", 0, 0, 0], ["C", "2i", 0.0259, 0.3819, 0.3507], ["C", "2i", 0.0693, 0.4609, 0.8348], ["C", "2i", 0.1222, 0.5691, 0.744], ["C", "2i", 0.122, 0.2309, 0.541], ["C", "2i", 0.1332, 0.602, 0.1612], ["C", "2i", 0.2291, 0.7964, 0.5634], ["C", "2i", 0.2244, 0.4522, 0.3515], ["C", "2i", 0.2779, 0.5575, 0.2576], ["C", "2i", 0.2863, 0.9616, 0.8963], ["C", "2i", 0.3107, 0.0777, 0.233], ["C", "2i", 0.3613, 0.7151, 0.0117], ["C", "2i", 0.3607, 0.0696, 0.8095], ["C", "2i", 0.3803, 0.1865, 0.1459], ["C", "2i", 0.4197, 0.8318, 0.9185], ["C", "2i", 0.4404, 0.9489, 0.2547]], "relaxed_in": "r²SCAN+rVV10", "starting_structure": "a measured one from the Crystallography Open Database"}, "ground_state": {"method": "r²SCAN+rVV10", "program": "dft", "energy_above_hull_meV_per_atom": 195, "magnetic_order": "none"}, "notes_on_the_results": {"notes": ["Without the coupling, neither edge is a threefold level that lies clear of the other bands, so no split-off energy is given.", "The remaining notes are on the crystal's structure and ground state.", "In our tests on crystals of molecules, so narrow a gap in r²SCAN+rVV10 was typically 25 to 40% narrower than HSE06's, which may itself be too narrow."]}, "run_times": {"this_property": ["r²SCAN single point, 2 runs (65 atoms): 7 s (18 k-points) and 16 s (64 k-points) on 16 vCPUs (Intel Xeon).", "r²SCAN single point with band energies, 2 runs (65 atoms, 18 k-points): 18 s (bands at 74 k-points) and 21 s (bands at 60 k-points) on 16 vCPUs (Intel Xeon).", "r²SCAN+SOC single point with band energies (65 atoms, 18 k-points, with a search for the band edges over many further k-points): 45 s on 16 vCPUs (Intel Xeon).", "Together these used 29 vCPU-minutes."]}}